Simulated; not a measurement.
{"series": "one dangling bond's passivants (at H154, a dangling bond on N, backed by two Si and one Ga) in a stack of Si₃N₄ on the polar faces of GaN, by the passivant", "what_changes": "the passivant", "about": "These values are gathered from the members' own records, and the series may have further members that aren't given here. A pair of members is compared in the methods that have both. The methods disagree on it if two put it in opposite orders, each by more than any stated margin, and it's otherwise too close to tell if one is within that margin. Signs are counted likewise. A percentage is null where the mean size is within the margin. Agreement between methods doesn't show that they're right.", "quantities": [{"quantity": "the binding energy against the free atoms or radicals, in eV, with the Fermi level at mid-gap in GaN", "methods_and_checks": ["Plane-wave PAW DFT, with waves that fade out about a cutoff of 510 eV and end at 561, the one k-point (¼, ¼, ¼) and 0.01 eV of Gaussian smearing. The meta-GGA r²SCAN and the screened hybrid HSE06 each relaxed all the atoms, at a fixed lattice. The learned potential PET-MAD proposed the forms. Each defect is in its lowest held charge, and a group such as OH is whole unless a note says otherwise. A layer's band edges are calculated apart, in the same functional on a k-mesh, and lined up by the potential at its inner atoms. They are the bulk material's, and lack a thin layer's confinement, though a monolayer's are those of the lone sheet. A crystal's have r²SCAN's shift from spin–orbit coupling, which nothing else has, and a glass's lie in the tails of its bands. Against 10 measured activation energies of H₂'s reaction with dangling bonds and of the H's loss, with zero-point terms, HSE06 was 0.35 eV off on average (16% of their size). That missed our marks, but beat predicting no change between like cases. The others' mean misses were: HISS 0.36 eV (17%), r²SCAN 0.39 eV (18%). At the Si and Ge of a channel, its barriers counted from H₂ in the gas were on average 0.33 eV too low (21%), and its energies to free an H atom 0.48 eV too high (18%). Some of the measured barriers count from H₂ dissolved in the oxide, which could move that first error by 0.1 eV (6%) either way. Those are all in Si, SiGe, SiC or SiO₂, and no other material's, passivant's or step's energy was checked. r²SCAN's anharmonic X–H stretches were on average 2.6% from 12 measured ones, some of them on free surfaces. That failed our check, as it did no better between like cases than predicting no change. Against 10 measured levels of dangling bonds at Si and SiC under SiO₂, HSE06 was 0.58 eV off on average (28% of the gap). That failed our check, as it did no better between like cases than predicting no change. On Si its +1/0 levels were on average 0.31 eV too low (28%), and its 0/−1 levels 0.13 eV too high (12%). On SiC those of a C adatom over a second-layer C, which may not be the measured centre, were 2.01 eV too high (62%). On the hollow site, which was tried afterwards, its +1/0 level was 0.43 eV too low (13%), and its 0/−1 level 0.92 eV too high (28%). Against 46 measured levels of main-group defects in bulk crystals, placed in the middle of such stacks' channels, HSE06 gave a value for 43, and was 0.13 eV off on average (7% of the gap). That missed our marks, but beat predicting no change between like cases. Against 24 measured levels of transition metals placed likewise, HSE06 was 0.18 eV off on average (13% of the gap). That passed our check. Against 9 measured levels in insulators, which are less surely assigned, HSE06 gave a value for 7, and was 0.54 eV off on average (8% of the insulator's calculated gap), mostly too low. That missed our marks, but beat predicting no change between like cases. Against 36 measured valence offsets at insulators, HSE06 was 0.73 eV off on average (36% of their size), mostly too low. That missed our marks, but beat predicting no change between like cases. HSE06's isotropic hyperfine couplings were a median of 22% from 9 measured ones. That missed our marks, but beat predicting no change between like cases. For Si₃N₄ on the polar faces of GaN, the HSE06 barrier for holes from amorphous Si₃N₄ into GaN, at its (0001) face, is 0.10 eV (23%) over the median of 4 laboratories' measurements, which span 1.6 eV. For Si₃N₄ on the polar faces of GaN, the HSE06 barrier for holes from GaN into amorphous Si₃N₄, at its (000-1) face, is 0.51 eV (11% of the latter layer's calculated gap) under the median of 2 laboratories' measurements. At the nitride's K centre (a dangling bond on Si with three N behind it), HSE06 had the neutral's spin on that Si, as measured, at 6 of 6 sites, and the measured negative U at 2 of 6 sites (with no value at 1). The mean of its two levels was 1.22 eV too low (27% of the gap). This is no independent check. "], "members": [{"member": "F", "note": "At mid-gap HSE06 has the charge −1 when bare, and −1 with the passivant. The stack was built round an H atom at this site, so a larger passivant may have less room than one that was there as the insulator grew. In HSE06's charge −1 the passivant has left the defect's own atoms, and bonds to Si203 and Si229. In HSE06's charge −2 the passivant has left the defect's own atoms, and bonds to Si203 and Si229. With the passivant: In HSE06's charge −1 and −2 every held start rebonded, so that the defect left the site at which it was made, or spread into the glass. A level to a charge that stayed includes that rearrangement, which needn't be undone when the carrier returns. With the passivant: In r²SCAN charge 0 lies 1.94 eV lower, by its relaxation alone, once the defect has moved to a site nearby, which isn't counted here.", "HSE06": 1.91, "HISS": 1.95, "r²SCAN": 2.29}, {"member": "H", "note": "At mid-gap HSE06 has the charge −1 when bare, and 0 with the passivant. ", "HSE06": 3.88, "HISS": 3.93, "r²SCAN": 3.75}], "agreement": {"margin": 0.05, "all methods": {"on_each_member's_sign": {"agree": 2, "disagree": 0}, "on_each_pair's_order": {"agree": 1, "disagree": 0}}, "HISS against HSE06": {"on_each_member's_sign": {"agree": 2, "disagree": 0}, "on_each_pair's_order": {"agree": 1, "disagree": 0}, "mean_difference": 0.045, "mean_absolute_difference_as_percent_of_the_mean_size": 1.6, "mean_absolute_difference_in_changes_between_members_as_percent_of_their_mean_size": 0.5}, "r²SCAN against HSE06": {"on_each_member's_sign": {"agree": 2, "disagree": 0}, "on_each_pair's_order": {"agree": 1, "disagree": 0}, "mean_difference": 0.125, "mean_absolute_difference_as_percent_of_the_mean_size": 8.8, "mean_absolute_difference_in_changes_between_members_as_percent_of_their_mean_size": 25.9}}}, {"quantity": "the energy that passivation takes up, in eV, with atoms exchanged with their elements and the Fermi level at mid-gap in GaN", "methods_and_checks": ["Plane-wave PAW DFT, with waves that fade out about a cutoff of 510 eV and end at 561, the one k-point (¼, ¼, ¼) and 0.01 eV of Gaussian smearing. The meta-GGA r²SCAN and the screened hybrid HSE06 each relaxed all the atoms, at a fixed lattice. The learned potential PET-MAD proposed the forms. Each defect is in its lowest held charge, and a group such as OH is whole unless a note says otherwise. A layer's band edges are calculated apart, in the same functional on a k-mesh, and lined up by the potential at its inner atoms. They are the bulk material's, and lack a thin layer's confinement, though a monolayer's are those of the lone sheet. A crystal's have r²SCAN's shift from spin–orbit coupling, which nothing else has, and a glass's lie in the tails of its bands. Against 10 measured activation energies of H₂'s reaction with dangling bonds and of the H's loss, with zero-point terms, HSE06 was 0.35 eV off on average (16% of their size). That missed our marks, but beat predicting no change between like cases. The others' mean misses were: HISS 0.36 eV (17%), r²SCAN 0.39 eV (18%). At the Si and Ge of a channel, its barriers counted from H₂ in the gas were on average 0.33 eV too low (21%), and its energies to free an H atom 0.48 eV too high (18%). Some of the measured barriers count from H₂ dissolved in the oxide, which could move that first error by 0.1 eV (6%) either way. Those are all in Si, SiGe, SiC or SiO₂, and no other material's, passivant's or step's energy was checked. r²SCAN's anharmonic X–H stretches were on average 2.6% from 12 measured ones, some of them on free surfaces. That failed our check, as it did no better between like cases than predicting no change. Against 10 measured levels of dangling bonds at Si and SiC under SiO₂, HSE06 was 0.58 eV off on average (28% of the gap). That failed our check, as it did no better between like cases than predicting no change. On Si its +1/0 levels were on average 0.31 eV too low (28%), and its 0/−1 levels 0.13 eV too high (12%). On SiC those of a C adatom over a second-layer C, which may not be the measured centre, were 2.01 eV too high (62%). On the hollow site, which was tried afterwards, its +1/0 level was 0.43 eV too low (13%), and its 0/−1 level 0.92 eV too high (28%). Against 46 measured levels of main-group defects in bulk crystals, placed in the middle of such stacks' channels, HSE06 gave a value for 43, and was 0.13 eV off on average (7% of the gap). That missed our marks, but beat predicting no change between like cases. Against 24 measured levels of transition metals placed likewise, HSE06 was 0.18 eV off on average (13% of the gap). That passed our check. Against 9 measured levels in insulators, which are less surely assigned, HSE06 gave a value for 7, and was 0.54 eV off on average (8% of the insulator's calculated gap), mostly too low. That missed our marks, but beat predicting no change between like cases. Against 36 measured valence offsets at insulators, HSE06 was 0.73 eV off on average (36% of their size), mostly too low. That missed our marks, but beat predicting no change between like cases. HSE06's isotropic hyperfine couplings were a median of 22% from 9 measured ones. That missed our marks, but beat predicting no change between like cases. For Si₃N₄ on the polar faces of GaN, the HSE06 barrier for holes from amorphous Si₃N₄ into GaN, at its (0001) face, is 0.10 eV (23%) over the median of 4 laboratories' measurements, which span 1.6 eV. For Si₃N₄ on the polar faces of GaN, the HSE06 barrier for holes from GaN into amorphous Si₃N₄, at its (000-1) face, is 0.51 eV (11% of the latter layer's calculated gap) under the median of 2 laboratories' measurements. At the nitride's K centre (a dangling bond on Si with three N behind it), HSE06 had the neutral's spin on that Si, as measured, at 6 of 6 sites, and the measured negative U at 2 of 6 sites (with no value at 1). The mean of its two levels was 1.22 eV too low (27% of the gap). This is no independent check. "], "members": [{"member": "F", "note": "At mid-gap HSE06 has the charge −1 when bare, and −1 with the passivant. The stack was built round an H atom at this site, so a larger passivant may have less room than one that was there as the insulator grew. In HSE06's charge −1 the passivant has left the defect's own atoms, and bonds to Si203 and Si229. In HSE06's charge −2 the passivant has left the defect's own atoms, and bonds to Si203 and Si229. With the passivant: In HSE06's charge −1 and −2 every held start rebonded, so that the defect left the site at which it was made, or spread into the glass. A level to a charge that stayed includes that rearrangement, which needn't be undone when the carrier returns. With the passivant: In r²SCAN charge 0 lies 1.94 eV lower, by its relaxation alone, once the defect has moved to a site nearby, which isn't counted here.", "HSE06": -1.14, "HISS": -1.3, "r²SCAN": -1.43}, {"member": "H", "note": "At mid-gap HSE06 has the charge −1 when bare, and 0 with the passivant. ", "HSE06": -1.61, "HISS": -1.67, "r²SCAN": -1.42}, {"member": "O in place of the N", "note": "At mid-gap HSE06 has the charge −1 when bare, and 0 with the passivant. ", "HSE06": -3.52, "HISS": -3.63, "r²SCAN": -3.38}, {"member": "S in place of the N", "note": "At mid-gap HSE06 has the charge −1 when bare, and 0 with the passivant. ", "HSE06": -0.51, "HISS": -0.62, "r²SCAN": -0.22}, {"member": "Se in place of the N", "note": "At mid-gap HSE06 has the charge −1 when bare, and 0 with the passivant. With the passivant: In HSE06's charge +2 one of the stack's own H atoms has left its bond (Ga137–H160), which makes another defect. Its energy and levels include that reaction. ", "HSE06": 0.31, "HISS": 0.22, "r²SCAN": 0.65}], "agreement": {"margin": 0.05, "all methods": {"on_each_member's_sign": {"agree": 5, "disagree": 0}, "on_each_pair's_order": {"agree": 9, "disagree": 0, "too_close_to_tell": 1}}, "HISS against HSE06": {"on_each_member's_sign": {"agree": 5, "disagree": 0}, "on_each_pair's_order": {"agree": 10, "disagree": 0}, "mean_difference": -0.106, "mean_absolute_difference_as_percent_of_the_mean_size": 7.5, "mean_absolute_difference_in_changes_between_members_as_percent_of_their_mean_size": 2.5}, "r²SCAN against HSE06": {"on_each_member's_sign": {"agree": 5, "disagree": 0}, "on_each_pair's_order": {"agree": 9, "disagree": 0, "too_close_to_tell": 1}, "mean_difference": 0.134, "mean_absolute_difference_as_percent_of_the_mean_size": 17.6, "mean_absolute_difference_in_changes_between_members_as_percent_of_their_mean_size": 16.1}}}]}